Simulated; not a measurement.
{"formula": "Zr3Rh2Sn3", "space_group": "P-62m", "property": "orbital make-up of the electronic states", "method": {"name": "r²SCAN, with Löwdin's projections of the states", "program": "our DFT code", "known_error": "In our tests on 61 crystals, our DFT code and VASP agreed within 0.05 eV on a centre and 1 point on a share nine times in ten, but another choice of orbitals often changes a share by 10 to 60% of itself, and typically moves a centre by 0.1 eV, or by 0.3 for an early metal's d and 0.7 for a metal's p."}, "notes": ["Our DFT code projects the states on free atoms' orbitals, made orthogonal by Löwdin's method, and our own script averages over energy, so counts and shares are approximate.", "A shell's centre is the mean energy of the middle 80% of its filled states, over all its element's atoms, and its marks are the means around their 10% and 90% points. Its count includes its share of the bonds, so a formally empty shell has one too.", "Energies are from the Fermi level, and states are counted down to −12 eV, or −17 for Zr 4d, Sn 5s and Sn 5p. A shell may have gaps between its marks, so its centre is a mean and needn't be a level. Weight in a distant band can pull a mark far out, and the centre too.", "Densities of states are of both spins, and are converged to about 5%, except beside narrow peaks and in dips. Those at the Fermi level are averaged over about 0.1 eV, so beside a steep edge they take in its tail.", "The rest of the states lies in shells that aren't named, such as most elements' outer s, or in no orbital, as between the atoms. Most metals' empty p shells aren't projected on, so their neighbours' counts and shares take in part of that weight.", "These states are calculated without spin–orbit coupling, which would split Sn 5p."], "structure": {"cell": {"a": 7.468, "c": 3.341}, "sites": [["Zr", "3f", 0.3961, 0, 0], ["Rh", "2d", "1/3", "2/3", 0.5], ["Sn", "3g", 0.747, 0, 0.5]], "relaxed_in": "r²SCAN", "starting_structure": "a calculated one from the Alexandria database"}, "values": {"filled_shells": {"Zr 4d": {"electrons_per_atom": 3.0, "centre_eV": -2.69, "lower_mark_eV": -5.8, "upper_mark_eV": -0.5}, "Rh 4d": {"electrons_per_atom": 8.3, "centre_eV": -3.01, "lower_mark_eV": -4.3, "upper_mark_eV": -1.4}, "Sn 5s": {"electrons_per_atom": 1.4, "centre_eV": -8.02, "lower_mark_eV": -9.9, "upper_mark_eV": -3.0}, "Sn 5p": {"electrons_per_atom": 2.8, "centre_eV": -3.35, "lower_mark_eV": -6.4, "upper_mark_eV": -1.0}}, "states_at_the_fermi_level_per_eV_per_atom": 0.58, "mean_states_per_eV_per_atom_in_ranges_from_the_fermi_level": {"−1.5 to 0 eV": 0.53, "−0.3 to 0 eV": 0.51, "0 to 0.3 eV": 0.57, "0 to 1.5 eV": 0.83}, "shares_at_the_fermi_level_percent": {"Zr 4d": 52, "Rh 4d": 22, "Sn 5p": 16, "Sn 5s": 3, "the rest": 8}, "states_at_the_fermi_level_per_eV_per_atom_of_its_element": {"Zr 4d": 0.81, "Rh 4d": 0.5, "Sn 5s": 0.043, "Sn 5p": 0.25}}, "ground_state": {"method": "r²SCAN", "program": "our DFT code", "energy_above_hull_meV_per_atom": 89, "magnetic_order": "none"}, "notes_on_the_results": {"notes": ["Within 1.5 eV of the Fermi level the density of states, per eV and atom and averaged over about 0.1 eV, is highest (1.27) at +1.35 eV. Within 1.5 eV of the Fermi level it is lowest (0.29) at +0.55 eV."]}, "run_times": {"this_property": ["Our DFT code, r²SCAN single point with density of states (8 atoms, 396 k-points, 2,000-point k-mesh for the density of states): 93 s on 4 vCPUs (Intel Xeon)."]}}